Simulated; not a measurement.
{"formula": "YSc3(BO3)4", "space_group": "R32", "property": "electronic permittivity and Born charges", "method": {"name": "HSE06 perturbation theory, with the ions held, on the structure from r²SCAN", "program": "dft", "known_error": "In our tests of HSE06 on 19 crystals without moments, the electronic permittivity was typically 2% from the measured one, and at worst 35% too low."}, "notes": ["The indices and the reflectance, at normal incidence, hold well below the gap and above the vibrations, and the polarisability is by Clausius and Mossotti's relation. A single permittivity is a mean over directions, and the single index and the reflectance follow from the mean electronic permittivity. The principal indices are listed lowest first, and the birefringence is their spread.", "Tensors have x along a and y in the plane of a and b, and a Born tensor is that of the atom at its site's listed position, with a row for each direction of the field. An element's sites are numbered in the structure's order.", "The structure's stability wasn't tested in HSE06.", "The remaining notes are on the crystal's structure and ground state.", "The gap in r²SCAN is typically 20 to 30% too narrow, by our tests."], "values": {"electronic_permittivity": 3.25, "refractive_index": 1.8, "principal_refractive_indices": [1.75, 1.828, 1.828], "birefringence": 0.078, "reflectance_below_the_gap": 0.082, "electronic_polarisability_Å3_per_formula_unit": 22.1, "electronic_permittivity_tensor": [[3.34, 0, 0], [0, 3.34, 0], [0, 0, 3.06]], "born_charges_e": [{"site": "Y", "mean": 3.8, "tensor": [[3.8, 0, 0], [0, 3.8, 0], [0, 0, 3.81]]}, {"site": "Sc", "mean": 3.83, "tensor": [[3.74, 0, 0], [0, 3.73, 0.06], [0, 0.03, 4.03]]}, {"site": "B1", "mean": 2.44, "tensor": [[3.27, 0, 0], [0, 3.27, 0], [0, 0, 0.79]]}, {"site": "B2", "mean": 2.32, "tensor": [[2.97, 0, 0], [0, 3.09, 0.08], [0, 0.13, 0.89]]}, {"site": "O1", "mean": -2.09, "tensor": [[-2.96, 0, 0], [0, -1.67, -0.35], [0, -0.41, -1.63]]}, {"site": "O2", "mean": -2.09, "tensor": [[-3.03, 0, 0], [0, -1.6, -0.49], [0, -0.49, -1.63]]}, {"site": "O3", "mean": -2.03, "tensor": [[-2.77, -0.11, -0.3], [-0.1, -1.73, -0.48], [-0.25, -0.48, -1.59]]}]}, "structure": {"cell": {"a": 9.745, "c": 7.873}, "sites": [["Y", "3a", 0, 0, 0], ["Sc", "9d", 0.5451, 0, 0], ["B", "3b", 0, 0, 0.5], ["B", "9e", 0.4544, 0, 0.5], ["O", "9e", 0.5948, 0, 0.5], ["O", "9e", 0.8593, 0, 0.5], ["O", "18f", 0.0166, 0.2054, 0.1755]], "relaxed_in": "r²SCAN", "starting_structure": "a calculated one from the Alexandria database"}, "ground_state": {"method": "r²SCAN", "program": "dft", "energy_above_hull_meV_per_atom": 18, "magnetic_order": "none"}, "run_times": {"this_property": ["HSE06 single point (20 atoms, 3×3×3 k-mesh): 16 s on 16 vCPUs (Intel Xeon).", "HSE06 DFPT permittivity and Born charges with their ground state (20 atoms, 3×3×3 k-mesh, further k-points of its own for the field's response): 65 s on 16 vCPUs (Intel Xeon).", "Together these used 22 vCPU-minutes."]}}